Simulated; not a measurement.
{"formula": "Fe10OF19", "space_group": "P1", "property": "electric field gradients and quadrupole couplings", "method": {"name": "r²SCAN+U (U = 2.5 eV on Fe)", "program": "dft", "known_error": "In our tests on 74 crystals, none a known magnet or with a U, 83 quadrupole couplings lay typically 10% from the measured ones, but small ones can be far off, and in four salts with nearly degenerate d orbitals Fe's Mössbauer splittings were mostly 1.6 to 3 times too large."}, "notes": ["The gradients are for atoms at rest. Vzz is the tensor's principal value of largest size. A coupling is the size of eQVzz/h, for the isotope's tabulated quadrupole moment Q (Stone, IAEA, INDC(NDS)-0833, 2021). A site's number counts its element's sites in the structure's order.", "The gradients are those of the magnetic state, whose order, uneven filling of the orbitals or slight distortion can give a site a gradient or an asymmetry that the structure's symmetry forbids. Where it makes a site's atoms differ, the largest is given. An NQR line leaves out the hyperfine field of that order, which would split it.", "The remaining notes are on the crystal's structure and ground state.", "In our tests on five chlorides and bromides, the gap in r²SCAN with a U was up to 1.5 eV too narrow. We have tested no fluoride, whose gap may be several eV too narrow.", "r²SCAN+U can choose the wrong magnetic order, or give one to a crystal that really has none."], "caution": "Some of these results are doubtful; see the notes after them.", "structure": {"cell": {"a": 4.708, "b": 5.733, "c": 13.606, "alpha": 81.2, "beta": 89.77, "gamma": 89.65}, "sites": [["Fe", "1a", 0, 0, 0], ["Fe", "1a", -0.0027, 0.4091, 0.7997], ["Fe", "1a", 0.006, 0.8105, 0.5941], ["Fe", "1a", 0.4962, 0.5036, 0.0011], ["Fe", "1a", 0.4986, 0.3111, 0.5995], ["Fe", "1a", 0.5003, 0.9062, 0.7986], ["Fe", "1a", 0.5021, 0.0982, 0.1997], ["Fe", "1a", 0.5117, 0.6941, 0.3956], ["Fe", "1a", 0.9793, 0.2301, 0.3954], ["Fe", "1a", 0.9847, 0.5991, 0.2077], ["O", "1a", 0.7993, 0.5044, 0.346], ["F", "1a", 0.1942, 0.6781, 0.0629], ["F", "1a", 0.1959, 0.4894, 0.6586], ["F", "1a", 0.2008, 0.9051, 0.451], ["F", "1a", 0.1987, 0.0857, 0.8585], ["F", "1a", 0.2052, 0.2654, 0.2687], ["F", "1a", 0.2864, 0.3806, 0.4625], ["F", "1a", 0.2962, 0.181, 0.0608], ["F", "1a", 0.2993, 0.5861, 0.8592], ["F", "1a", 0.3025, 0.9882, 0.656], ["F", "1a", 0.3012, 0.7806, 0.2575], ["F", "1a", 0.6891, 0.637, 0.5426], ["F", "1a", 0.6991, 0.8231, 0.9391], ["F", "1a", 0.7021, 0.416, 0.1399], ["F", "1a", 0.7013, 0.2284, 0.7378], ["F", "1a", 0.7143, 0.0196, 0.3398], ["F", "1a", 0.7961, 0.3227, 0.9393], ["F", "1a", 0.7983, 0.919, 0.1393], ["F", "1a", 0.8041, 0.7324, 0.7369], ["F", "1a", 0.8022, 0.1385, 0.5317]], "relaxed_in": "r²SCAN+U (U = 2.5 eV on Fe)", "starting_structure": "a calculated one from the Materials Project"}, "values": {"sites": {"Fe1": {"Vzz_1e21_V_per_m2": 16.5, "asymmetry": 0.29}, "Fe2": {"Vzz_1e21_V_per_m2": 16.5, "asymmetry": 0.28}, "Fe3": {"Vzz_1e21_V_per_m2": 15.4, "asymmetry": 0.34}, "Fe4": {"Vzz_1e21_V_per_m2": 16.2, "asymmetry": 0.26}, "Fe5": {"Vzz_1e21_V_per_m2": 17.9, "asymmetry": 0.19}, "Fe6": {"Vzz_1e21_V_per_m2": 16.0, "asymmetry": 0.26}, "Fe7": {"Vzz_1e21_V_per_m2": 16.9, "asymmetry": 0.22}, "Fe8": {"Vzz_1e21_V_per_m2": 13.6, "asymmetry": 0.26}, "Fe9": {"Vzz_1e21_V_per_m2": -9.09, "asymmetry": 0.63}, "Fe10": {"Vzz_1e21_V_per_m2": 16.3, "asymmetry": 0.53}, "O": {"Vzz_1e21_V_per_m2": -3.55, "asymmetry": 0.69, "Vzz_axis": "at 90° to its shortest bond (to Fe)", "isotope": "17O", "quadrupole_coupling_size_MHz": 2.19, "highest_NQR_line_MHz": 0.612}, "F1": {"Vzz_1e21_V_per_m2": -6.09, "asymmetry": 0.5}, "F2": {"Vzz_1e21_V_per_m2": -6.01, "asymmetry": 0.42}, "F3": {"Vzz_1e21_V_per_m2": -6.88, "asymmetry": 0.44}, "F4": {"Vzz_1e21_V_per_m2": -6.04, "asymmetry": 0.53}, "F5": {"Vzz_1e21_V_per_m2": 6.73, "asymmetry": 0.97}, "F6": {"Vzz_1e21_V_per_m2": -6.58, "asymmetry": 0.97}, "F7": {"Vzz_1e21_V_per_m2": -5.99, "asymmetry": 0.57}, "F8": {"Vzz_1e21_V_per_m2": -5.95, "asymmetry": 0.53}, "F9": {"Vzz_1e21_V_per_m2": -6.04, "asymmetry": 0.62}, "F10": {"Vzz_1e21_V_per_m2": -6.29, "asymmetry": 0.6}, "F11": {"Vzz_1e21_V_per_m2": -6.09, "asymmetry": 0.73}, "F12": {"Vzz_1e21_V_per_m2": -5.94, "asymmetry": 0.52}, "F13": {"Vzz_1e21_V_per_m2": -6.01, "asymmetry": 0.5}, "F14": {"Vzz_1e21_V_per_m2": -5.96, "asymmetry": 0.54}, "F15": {"Vzz_1e21_V_per_m2": -6.77, "asymmetry": 0.93}, "F16": {"Vzz_1e21_V_per_m2": -6.02, "asymmetry": 0.5}, "F17": {"Vzz_1e21_V_per_m2": -5.91, "asymmetry": 0.41}, "F18": {"Vzz_1e21_V_per_m2": -6.09, "asymmetry": 0.47}, "F19": {"Vzz_1e21_V_per_m2": -6.95, "asymmetry": 0.54}}}, "ground_state": {"method": "r²SCAN+U", "program": "dft", "energy_above_hull_meV_per_atom": 15, "magnetic_order": "ferrimagnetic"}, "notes_on_the_results": {"notes": ["By Löwdin's projections, O's p orbital along the axis of Vzz holds 1.79 electrons, and the two across it 1.70 each on average. These counts move charge from anions to cations, so they compare only between sites with like neighbours, and to about 0.03 electron. In our tests an imbalance of under 0.2 electron followed the gradient poorly.", "Where the asymmetry is near 1, Vzz's sign and axis say little.", "The remaining notes are on the crystal's structure and ground state.", "The electrons with a U may settle in several states, and this is the lowest that a search found in this cell."]}, "run_times": {"this_property": ["r²SCAN+U single point with electric field gradients (30 atoms, 112 k-points, spin-polarised): 5.8 min on 16 vCPUs (Intel Xeon).", "r²SCAN+U single point (30 atoms, 112 k-points, spin-polarised): 10 min on 16 vCPUs (Intel Xeon).", "Together these used 4.3 vCPU-hours."]}}